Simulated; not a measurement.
{"material": "amorphous Ge₄₇Si₁₃Sb₉Te₃₁", "family": "selector and phase-change alloys", "design": {"base": "Ge", "second": "Te", "second_percent": 31, "third": "Sb", "third_percent": 9, "fourth": "Si", "fourth_percent": 13}, "nominal_atomic_percent": {"Ge": 47.0, "Sb": 9.0, "Si": 13.0, "Te": 31.0}, "method": "One cell of this glass, which learned potentials quenched from the melt and DFT then relaxed. One cell's values scatter about the glass's. The melts were cooled under a load, which was chosen to bring six trial glasses near their measured densities. So fast a quench leaves more disorder than a real glass has, and the composition may really crystallise or unmix. VASP then calculated the cells in r²SCAN+rVV10 at one k-point, without spin. A learned potential proposes how the ions follow a strain or a field, and directions in which it slides are pinned. That can leave one cell's modulus a fifth too high. The moduli are Voigt's averages, an upper bound. Neighbours are counted within 0.4 Å of the sum of their covalent radii but not across four-membered rings, and their means are over the atoms. The mean bond length averages each kind of bond's median. The formation energy is from the elements' crystals and molecules, with no correction. The electrons' responses are plain r²SCAN's. The spectrum is of independent electrons on a finer mesh, with the empty bands raised by HSE06's shift. Tauc's line is fitted where α is 100,000 to 400,000 per cm. The index is at 1550 nm, from that spectrum alone. The index leaves out the defects' absorption, below the Tauc gap or under 0.25 eV in r²SCAN. A nearly gapless cell's index can be a fifth from the others'.", "check_against_measurements": {"summary": "Against measurements on chalcogenide films and glasses, this method's mean error, and its root-mean-square error in a change, were: density 3% low and 4% (32 cases, and 1 with no value); Young's modulus 14% low and 20% (32 cases); index 7% high and 11% (18 cases); dielectric constant κ 4% high and 24% (8 cases, and 2 with no value); Tauc gap 22% low and 29% (27 cases). Over amorphous materials of all sorts, they were 1% high and 2% for 50 bond lengths, and 1% high and 13% for 53 coordination numbers. Between like materials the Tauc gap did no better than predicting no change. There were too few cases to judge dielectric constant κ. No formation energy or thermal conductivity was compared.", "properties": {"density": {"bar": "met", "least_change_taken_as_resolved": "10%"}, "Young's modulus": {"bar": "missed, with an error in a change of 20%, against a bar of 13% and 44% for predicting no change", "least_change_taken_as_resolved": "22%"}, "refractive index": {"bar": "missed, with an error in a change of 11%, against a bar of 3.5% and 22% for predicting no change", "least_change_taken_as_resolved": "13%"}, "mean bond length": {"bar": "missed, with an error in a change of 2.7% among films, against a bar of 2% and 22% for predicting no change", "least_change_taken_as_resolved": "4%"}, "mean coordination number": {"bar": "missed, with an error in a change of 13% (15% among films), against a bar of 10% and 69% for predicting no change", "least_change_taken_as_resolved": "17%"}}, "failed": {"Tauc gap, between like materials": "an error in a change of 29%, against a bar of 9% and 24% for predicting no change"}}, "atoms_in_the_cell": {"Ge": 48, "Sb": 10, "Si": 13, "Te": 32}, "density_g_per_cm3": 5.092, "youngs_modulus_gpa": 41.002, "mean_coordination": 3.301, "mean_bond_length_angstrom": 2.577, "formation_energy_ev_per_atom": 0.097, "refractive_index": 4.249, "tauc_gap_ev": 0.541, "bulk_modulus_gpa": 26.182, "shear_modulus_gpa": 16.546, "hse06_gap_between_levels_at_gamma_ev": 0.54, "failures": ["It gave no response to a field. Its gap in r²SCAN is under 0.25 eV, which is too narrow for a finite field."], "structure_from_the_learned_potential": {"cubic_cell_side_angstrom": 14.358, "positions_angstrom": {"Ge": [[4.065, 9.062, 10.127], [7.967, 4.227, 6.557], [0.11, 9.318, 9.441], [11.278, 5.586, 4.917], [2.06, 4.053, 6.692], [3.102, 8.471, 6.343], [12.864, 9.333, 5.856], [2.282, 1.541, 13.373], [2.936, 2.708, 11.28], [5.246, 8.162, 0.819], [13.431, 5.64, 10.61], [2.185, 6.43, 7.491], [13.824, 14.017, 10.63], [6.561, 6.23, 1.61], [3.354, 11.359, 2.622], [10.211, 1.039, 6.766], [12.603, 1.872, 10.364], [8.294, 14.304, 1.638], [6.329, 11.734, 14.11], [5.831, 6.363, 3.98], [2.604, 12.043, 12.746], [11.246, 12.653, 13.169], [12.722, 8.146, 2.52], [0.92, 6.995, 9.544], [8.925, 8.957, 13.801], [7.315, 10.634, 3.229], [2.046, 10.657, 6.282], [1.842, 7.931, 13.191], [5.072, 9.632, 2.805], [10.347, 7.768, 12.205], [1.531, 11.174, 8.648], [8.857, 8.838, 3.89], [3.542, 12.183, 5.053], [2.781, 7.192, 11.088], [6.514, 9.343, 13.476], [11.24, 9.456, 4.058], [8.282, 11.863, 1.304], [3.942, 7.902, 4.149], [3.526, 4.816, 0.024], [7.816, 5.628, 12.973], [0.965, 13.913, 12.643], [10.229, 0.552, 12.744], [7.93, 0.813, 13.673], [10.38, 2.069, 4.406], [12.147, 9.605, 0.635], [6.239, 8.847, 11.132], [4.031, 12.455, 0.438], [1.084, 10.239, 13.241]], "Sb": [[5.261, 8.788, 7.781], [3.783, 0.961, 9.35], [8.609, 2.789, 9.504], [4.277, 5.013, 11.777], [11.073, 12.037, 3.408], [8.954, 7.388, 1.657], [3.66, 11.698, 10.255], [13.761, 13.085, 4.228], [5.722, 3.645, 1.178], [1.676, 7.463, 2.798]], "Si": [[3.101, 7.112, 0.653], [12.555, 12.06, 11.225], [10.165, 10.908, 0.123], [12.422, 9.513, 8.214], [1.785, 0.542, 7.695], [0.215, 10.676, 4.771], [13.758, 10.094, 11.579], [0.404, 13.257, 8.538], [9.34, 8.208, 10.122], [1.219, 10.128, 2.69], [14.221, 10.813, 0.845], [7.287, 12.485, 4.73], [12.467, 8.613, 12.825]], "Te": [[8.073, 10.379, 10.084], [4.773, 6.024, 8.13], [1.26, 3.523, 0.344], [9.574, 12.575, 5.8], [13.667, 6.851, 5.815], [7.655, 7.315, 5.644], [7.4, 6.538, 10.349], [6.562, 0.255, 3.556], [10.508, 3.844, 7.65], [13.561, 13.301, 0.281], [0.12, 2.308, 6.95], [8.574, 3.927, 3.957], [5.684, 12.237, 6.617], [10.622, 0.994, 2.028], [2.482, 0.185, 5.262], [13.915, 6.529, 13.229], [12.655, 3.396, 4.184], [9.865, 0.34, 10.138], [4.0, 0.688, 0.81], [6.784, 3.078, 12.718], [11.316, 5.907, 2.138], [5.138, 3.826, 4.256], [0.613, 3.438, 10.363], [12.843, 13.387, 6.866], [4.338, 2.951, 7.504], [10.394, 5.203, 12.538], [12.257, 2.126, 13.037], [6.78, 13.378, 12.153], [10.895, 7.472, 8.292], [2.373, 4.14, 4.102], [7.527, 1.5, 7.177], [11.105, 11.449, 9.236]]}}, "structure_relaxed_by_dft": {"cubic_cell_side_angstrom": 14.398, "positions_angstrom": {"Ge": [[4.088, 9.243, 10.121], [8.052, 4.239, 6.716], [0.138, 9.347, 9.457], [11.392, 5.586, 5.071], [2.094, 4.077, 6.645], [3.079, 8.503, 6.339], [12.85, 9.408, 5.821], [2.296, 1.48, 13.39], [2.976, 2.626, 11.292], [5.245, 8.216, 0.804], [13.536, 5.666, 10.618], [2.226, 6.453, 7.5], [13.827, 14.036, 10.679], [6.609, 6.348, 1.64], [3.337, 11.398, 2.639], [10.341, 1.117, 6.963], [12.59, 1.846, 10.467], [8.268, 14.29, 1.667], [6.368, 11.769, 14.146], [5.852, 6.387, 4.012], [2.59, 12.085, 12.789], [11.222, 12.607, 13.215], [12.792, 7.964, 2.535], [0.987, 7.049, 9.567], [8.934, 8.953, 13.806], [7.307, 10.586, 3.267], [2.011, 10.695, 6.293], [1.865, 7.97, 13.164], [5.06, 9.666, 2.801], [10.391, 7.799, 12.178], [1.542, 11.244, 8.692], [8.879, 8.788, 3.874], [3.494, 12.228, 5.071], [2.887, 7.323, 11.073], [6.537, 9.39, 13.5], [11.262, 9.415, 3.995], [8.281, 11.845, 1.367], [3.962, 7.937, 4.167], [3.638, 4.886, 14.263], [7.731, 5.827, 12.884], [0.935, 13.927, 12.683], [10.241, 0.524, 12.986], [7.861, 0.897, 13.79], [10.561, 2.059, 4.475], [12.17, 9.512, 0.689], [6.251, 9.016, 11.136], [4.054, 12.464, 0.427], [1.066, 10.257, 13.264]], "Sb": [[5.274, 8.826, 7.757], [3.745, 0.894, 9.351], [8.664, 2.846, 9.758], [4.296, 5.008, 11.57], [11.028, 12.038, 3.422], [9.052, 7.363, 1.601], [3.661, 11.879, 10.323], [13.743, 13.15, 4.224], [5.834, 3.799, 1.08], [1.718, 7.471, 2.758]], "Si": [[3.137, 7.138, 0.586], [12.557, 12.056, 11.254], [10.187, 10.872, 0.2], [12.49, 9.551, 8.193], [1.726, 0.564, 7.701], [0.183, 10.734, 4.761], [13.776, 10.101, 11.59], [0.363, 13.294, 8.558], [9.41, 8.382, 10.096], [1.215, 10.152, 2.687], [14.228, 10.775, 0.839], [7.278, 12.433, 4.788], [12.505, 8.616, 12.864]], "Te": [[8.147, 10.574, 10.197], [4.815, 6.031, 8.065], [1.391, 3.564, 0.298], [9.57, 12.528, 5.858], [13.74, 6.92, 5.742], [7.739, 7.247, 5.684], [7.426, 6.754, 10.238], [6.568, 0.166, 3.633], [10.63, 3.837, 7.788], [13.515, 13.241, 0.291], [0.085, 2.392, 7.021], [8.64, 3.813, 4.12], [5.609, 12.262, 6.667], [10.631, 0.95, 2.089], [2.355, 0.17, 5.234], [13.973, 6.536, 13.24], [12.869, 3.537, 4.027], [9.908, 0.373, 10.334], [3.983, 0.641, 0.826], [6.753, 3.262, 12.628], [11.324, 5.641, 2.239], [5.102, 3.839, 4.176], [0.58, 3.385, 10.534], [12.828, 13.322, 6.905], [4.369, 2.858, 7.407], [10.316, 5.223, 12.48], [12.292, 2.114, 13.153], [6.779, 13.437, 12.205], [10.896, 7.57, 8.233], [2.315, 4.122, 4.01], [7.599, 1.528, 7.436], [11.139, 11.457, 9.217]]}}, "run_times": ["melt and quench on a learned NEP in LAMMPS, and an anneal on PET-MAD-S 1.6, 6 runs (97 to 103 atoms): 720 to 1,389 s each on 4 vCPUs (AMD EPYC, Intel Xeon).", "r²SCAN+rVV10 relaxation in VASP, 6 runs (97 to 103 atoms): 312 to 672 s each on 16 vCPUs (AMD EPYC, Intel Xeon).", "r²SCAN response to a field in VASP (97 atoms): 1,896 s on 16 vCPUs (Intel Xeon).", "r²SCAN+rVV10 force constants in VASP (97 atoms): 390 s on 16 vCPUs (AMD EPYC).", "r²SCAN+rVV10 elastic constants in VASP, 6 runs (97 to 103 atoms): 597 to 1,700 s each on 16 vCPUs (AMD EPYC, Intel Xeon).", "HSE06 levels in VASP, 4 runs (97 to 103 atoms): 138 to 186 s each on 16 vCPUs (AMD EPYC, Intel Xeon).", "r²SCAN optical spectrum in VASP, 4 runs (97 to 103 atoms): 291 to 616 s each on 16 vCPUs (AMD EPYC, Intel Xeon).", "r²SCAN response to a field in VASP, with no result, 3 runs: 60 to 118 s each on 16 vCPUs (AMD EPYC)."]}